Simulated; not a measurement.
{"formula": "C14H17N3O4", "space_group": "P-1", "property": "Bader charges", "method": {"name": "r²SCAN+rVV10, with Bader's analysis of the density", "program": "our DFT code", "known_error": "In our tests on over 100 crystals, our DFT code's and VASP's mean charges of an element differed by 0.01 e in the median, and by about 0.3 e at most, in perchlorates, where our DFT code's match a calculation with all the electrons."}, "notes": ["Sites are numbered by element in the order of the structure's list, and are given only where an element's atoms differ by 0.05 e or more.", "A Bader charge is not an oxidation state: in a salt it's usually smaller, and in an alloy it also counts how the atoms share the space.", "Our own script averages the atoms' charges, and gives any maximum of the density on a bond between two like atoms of a non-metal or metalloid to those atoms.", "The remaining notes are on the crystal's structure and ground state.", "In a crystal of molecules, the gap in r²SCAN+rVV10 was typically 35 to 45% narrower than by G₀W₀ in our tests."], "structure": {"cell": {"a": 7.387, "b": 7.583, "c": 12.996, "alpha": 92.02, "beta": 75.22, "gamma": 74.17}, "sites": [["C", "2i", 0.0105, 0.2768, 0.0016], ["C", "2i", 0.0538, 0.5563, 0.6517], ["C", "2i", 0.0879, 0.0645, 0.1635], ["C", "2i", 0.1041, 0.861, 0.8414], ["C", "2i", 0.1318, 0.9513, 0.25], ["C", "2i", 0.1321, 0.3424, 0.3527], ["C", "2i", 0.1356, 0.2417, 0.4391], ["C", "2i", 0.1454, 0.7548, 0.9222], ["C", "2i", 0.2024, 0.2047, 0.0064], ["C", "2i", 0.1985, 0.6634, 0.5013], ["C", "2i", 0.2416, 0.0978, 0.087], ["C", "2i", 0.2465, 0.3323, 0.7321], ["C", "2i", 0.3516, 0.6756, 0.9282], ["C", "2i", 0.4805, 0.1371, 0.3844], ["H", "2i", 0.0077, 0.873, 0.3865], ["H", "2i", 0.0203, 0.6405, 0.0618], ["H", "2i", 0.2219, 0.888, 0.7813], ["H", "2i", 0.2168, 0.2418, 0.793], ["H", "2i", 0.2604, 0.3519, 0.2937], ["H", "2i", 0.3219, 0.2309, 0.9467], ["H", "2i", 0.3188, 0.2506, 0.6546], ["H", "2i", 0.3371, 0.4132, 0.752], ["H", "2i", 0.3465, 0.7407, 0.3649], ["H", "2i", 0.3635, 0.7067, 1.0086], ["H", "2i", 0.3899, 0.0397, 0.0921], ["H", "2i", 0.4007, 0.5253, 0.9103], ["H", "2i", 0.4047, 0.9436, 0.5838], ["H", "2i", 0.4532, 0.7308, 0.8717], ["H", "2i", 0.4952, 0.591, 0.4314], ["H", "2i", 0.4883, 0.0717, 0.3064], ["H", "2i", 0.4941, 0.2764, 0.378], ["O", "2i", 0.0246, 0.0509, 0.6748], ["O", "2i", 0.0592, 0.4507, 0.7314], ["O", "2i", 0.3005, 0.8691, 0.2499], ["O", "2i", 0.2992, 0.141, 0.4593], ["N", "2i", 0.0269, 0.7628, 0.4878], ["N", "2i", 0.2191, 0.5585, 0.5819], ["N", "2i", 0.3607, 0.6671, 0.4279]], "relaxed_in": "r²SCAN+rVV10", "starting_structure": "a measured one from the Crystallography Open Database"}, "values": {"mean_charges_e": {"C": 0.46, "H": 0.14, "O": -1.21, "N": -1.34}, "charges_of_unlike_sites_e": {"C1": -0.04, "C2": 1.21, "C3": -0.02, "C4": -0.03, "C5": 1.67, "C6": 0.04, "C7": 1.15, "C8": 0.01, "C9": -0.04, "C10": 1.71, "C11": -0.03, "C12": 0.45, "C13": -0.01, "C14": 0.42, "H1": 0.64, "H2": 0.06, "H3": 0.06, "H4": 0.05, "H5": 0.08, "H6": 0.04, "H7": 0.07, "H8": 0.04, "H9": 0.5, "H10": 0.03, "H11": 0.06, "H12": 0.02, "H13": 0.1, "H14": 0.01, "H15": 0.48, "H16": 0.05, "H17": 0.05, "O1": -1.24, "O2": -1.16, "O3": -1.26, "O4": -1.16}, "mean_basin_volumes_Å3": {"C": 8.8, "H": 5.8, "O": 15.6, "N": 14.8}}, "ground_state": {"method": "r²SCAN+rVV10", "program": "our DFT code", "energy_above_hull_meV_per_atom": 173, "magnetic_order": "none"}, "notes_on_the_results": {"notes": ["The basins leave out 3% of the cell, where the density is under 0.001 electrons per bohr³.", "The remaining notes are on the crystal's structure and ground state.", "Its volume ends 9% smaller than in the measured structure from which it began. The calculation leaves out thermal and zero-point expansion."]}, "run_times": {"this_property": ["Our DFT code, r²SCAN+rVV10 single point with Bader charges (76 atoms, 75 k-points): 81 s on 16 vCPUs (Intel Xeon)."]}}